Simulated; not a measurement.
{"formula": "Rb2Pt(CN)4", "space_group": "Imma", "property": "point defect", "of": {"defect": "K on Rb's site", "site": ["Rb", "4e", 0, 0.25, 0.7221]}, "method": {"name": "r²SCAN supercell at one k-point, searched from several starting structures in PBEsol, corrected for its size, and set against HSE06's band edges", "program": "VASP 6.6.1, with our DFT code for the band edges and the permittivity, and pydefect 0.10.1 for the correction"}, "notes": ["The band edges are HSE06's, by our DFT code, 3.5 eV apart. Aligned by the mean electrostatic potential, HSE06's valence-band top lies 0.56 eV below r²SCAN's, and its conduction-band bottom 0.33 eV above r²SCAN's, whose gap is 2.60 eV with the supercell's settings. These values leave out spin–orbit coupling, which narrows the ground state's gap by 0.19 eV. Unless it is said below, a deep level stays put while those edges move, so its depth changes by that edge's shift.", "An electron that might trap itself beside it wasn't sought. Only the nearest neighbours are listed, so longer bonds may be left out.", "The remaining notes are on the crystal's structure and ground state.", "The gap in r²SCAN is typically 20 to 30% too narrow, by our tests.", "With spin–orbit coupling a gap in r²SCAN is usually too narrow, so it needn't be nearer the real one than the gap without."], "caution": "Some of these results are doubtful; see the notes after them.", "values": {"stable_charges": null, "transition_levels": null, "formation_energy_with_fermi_level_at_valence_band_top_eV": null, "formation_energy_with_fermi_level_in_mid_gap_eV": null}, "structure": {"cell": {"a": 7.435, "b": 11.167, "c": 11.184}, "sites": [["Rb", "4a", 0, 0, 0], ["Rb", "4e", 0, 0.25, 0.7221], ["Pt", "4c", 0.25, 0.25, 0.25], ["C", "8g", 0.25, 0.0727, 0.25], ["C", "8i", 0.2373, 0.25, 0.0733], ["N", "8g", 0.25, 0.5315, 0.25], ["N", "8i", 0.2206, 0.25, 0.9699]], "relaxed_in": "r²SCAN", "starting_structure": "a measured one from the Crystallography Open Database"}, "ground_state": {"method": "r²SCAN", "program": "our DFT code", "energy_above_hull_meV_per_atom": 0, "magnetic_order": "none"}, "notes_on_the_results": {"notes": ["Charges from +2 to −2 were calculated, in a supercell of 66 atoms whose images lie 11.2 Å apart. There, at one mean-value k-point, away from Γ, VASP relaxed 16 defect structures with PBEsol, and then, with r²SCAN, the best at each charge that the defect held. A relaxation stops, often at its first step in the second functional, once it is predicted to gain under 4 meV more in the first or 8 meV in the second, and that gain is counted. One that runs out of steps may have up to 50 meV left. The size correction (after Kumagai and Oba) uses a static permittivity of 4.6 to 5.6 by axis. Of two sites it is on the one that is lowest at a charge of 0, by 0.09 eV in PBEsol. Its other charges were started only there, and on another site its levels may differ.", "The defect's levels aren't settled, since at a charge of +2 the whole cell rearranged. Started from the same rearrangement, the perfect supercell gains nothing that matters in PBEsol, so the rearrangement is the defect's own, and reaches too far for this cell.", "The study goes on without counting those runs of the defect, so none of the numbers below is settled. That leaves no calculated state at a charge of +2, though one there may be stable. It may lie far lower, so any formation energy below may be far too high, and any charge beyond those that were calculated is a guess. As the Fermi level rises through the gap, the defect's charge goes from +1 to 0. (+1/0) lies 0.29 eV above the valence-band top and 3.19 eV below the conduction-band bottom: its hole traps itself on a pair of Pt that were 3.73 Å apart. That comes from the closed shell's own orbital, counted from the band edge, which avoids the self-interaction that spreads such a carrier. This level moves with that edge, so HSE06's shift is no part of its depth. This study doesn't try the perfect crystal, which may trap a hole as deeply by itself.", "At a charge of 0, it has 8 N at 2.91 to 3.20 Å, where Rb had 8 N at 2.99 to 3.22 Å. At a charge of +1 the defect has the trapped hole. It is shared by two Pt, which close from 3.73 to 3.09 Å and hold 41% and 39% of its orbital.", "Formation energy, not settled: 0.09 eV with the Fermi level in mid-gap (−0.20 eV at the valence-band top and 0.09 eV at the conduction-band bottom), with chemical potentials, counted from the elements at 0 K, of −1.41 eV for K and −1.32 eV for Rb, in equilibrium with elemental C, elemental Pt, solid Rb₂CN₂ from the Materials Project and solid K₂CN₂ from the Materials Project. By these energies the crystal can't form from N₂ at 1000 K and 1 bar (−1.03 eV for N), so the growth that needs the least of that gas is taken, whether or not it is the best. Where the energy is below zero, the defect would form until it had moved the Fermi level.", "At a charge of +1 the defect can capture an electron from the conduction-band bottom, which frees 3.19 eV. Its luminescence isn't settled, since its levels aren't, so these numbers are only for information. The atoms then move, by 8.4 amu^½ Å in mass-weighted distance, and give 0.59 eV to phonons, so the emission peaks at 2.60 eV. Of that relaxation, 0.30 eV is the correction for the cell's size, mostly for the ions' polarisation beyond it. The motion and its forces are only those within the cell. By the forces that set off that motion, the phonons' mean energy is 48 meV, and so the Huang–Rhys factor is 12. That makes the band 0.40 eV wide at half its height in the cold, and 0.46 eV at 300 K. The two states' parabolas cross 2.9 eV up, which is the classical barrier to capture without light. Any error in HSE06's gap passes into these energies.", "At a charge of +2 at least one starting structure didn't settle, or rearranged the whole cell, and is left out.", "These further numbers aren't settled. A state at a charge of +2 isn't counted, since the whole cell rearranged. If it is counted, then by r²SCAN's own states, at +2 and 0, without the trapped one, the uncounted state at a charge of +2 misses being stable by 1.98 eV."], "on_the_method": {"known_error": "This sort of defect wasn't checked systematically, but donors' levels deeper than 0.1 eV were 0.4 eV from measured ones on average, and anion vacancies' 0.6 eV; formation energies were 0.5 eV off for Schottky and Frenkel pairs, nearly all in halides, and a like calculation of neutral oxygen vacancies was 0.8 eV off."}}, "run_times": {"this_property": ["Our DFT code, HSE06 single point with band energies (22 atoms, 3×3×3 k-mesh, bands at 1 k-point): 1.8 min on 16 vCPUs (AMD EPYC).", "Our DFT code, r²SCAN single point with band energies (22 atoms, 45 k-points, bands at 4 k-points): 14 s on 4 vCPUs (AMD EPYC).", "Our DFT code, r²SCAN DFPT Γ-point phonons, permittivity and Born charges with their ground state (22 atoms, 32 k-points, further k-points of its own for the field's response): 7 s on one H100 GPU.", "pydefect, finite-size charge corrections, 17 runs: 2 to 5 s each on 4 vCPUs (AMD EPYC), summing to 48 s.", "Its runs, timed or not, include those on the perfect crystal, and any on an element, but not those behind its hull of competing phases."]}}